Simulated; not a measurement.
{"formula": "La4CuSi3", "space_group": "Pmm2", "property": "magnetic ground state among collinear orders", "method": {"name": "r²SCAN", "program": "dft", "known_error": "On metals with no moment on V to Ni or in an f shell in our tests, it told rightly whether a magnet has a net moment or is an antiferromagnet in 4 of 7, gave moments to 7 of 18 that have no magnetic order, and made weak magnets' moments several times too large. Its competing phases and elements may have used any of our builds. Put on one zero, their energies agreed within 0.13 meV per atom in nine of ten, but about one magnetic run in fifty ended in another state."}, "notes": ["The moments are spins alone, and a site's is that within a sphere whose radius is about 0.4 of its atom's shortest bond.", "A label such as La1 counts that element's sites, in the structure's order.", "The polarisation is averaged over about 0.1 eV.", "r²SCAN can give a metal moments that are too large, or that the real one lacks, and can choose the wrong order."], "caution": "Some of these results are doubtful; see the notes after them.", "values": {"magnetic_order": "ferrimagnetic", "kind_of_order_is_decided_in_this_method": false, "net_moment_μB_per_formula_unit": 0.03, "magnetisation_T": 0.001, "site_moments_μB": {"La1": -0.19, "La2": 0.19, "La3": 0.14, "La4": -0.12}, "spin_polarisation_at_fermi_level_percent": 33, "list_of_orders": [{"order": "spins opposed in none of the La2–La4 pairs at 3.82 Å, all of the La1–La3 pairs at 3.85 Å and half of the La1–La2 pairs at 6.13 Å", "energy_meV_per_magnetic_atom": -6.6}, {"order": "the ground state's order (spins opposed in all of the La2–La4 pairs at 3.82 Å, all of the La1–La3 pairs at 3.85 Å and all of the La1–La2 pairs at 6.13 Å)", "energy_meV_per_magnetic_atom": -6.5}, {"order": "spins opposed in all of the La1–La3 pairs at 3.85 Å and all of the La1–La2 pairs at 6.13 Å", "energy_meV_per_magnetic_atom": -5.2}, {"order": "parallel spins", "energy_meV_per_magnetic_atom": 0}]}, "structure": {"cell": {"a": 4.094, "b": 4.453, "c": 11.413}, "sites": [["La", "1a", 0, 0, 0], ["La", "1b", 0, 0.5, 0.5003], ["La", "1c", 0.5, 0, 0.2859], ["La", "1d", 0.5, 0.5, 0.7831], ["Cu", "1a", 0, 0, 0.6924], ["Si", "1b", 0, 0.5, 0.2073], ["Si", "1c", 0.5, 0, 0.5783], ["Si", "1d", 0.5, 0.5, 0.0781]], "relaxed_in": "r²SCAN", "starting_structure": "a calculated one from the Alexandria database"}, "ground_state": {"method": "r²SCAN", "program": "dft", "energy_above_hull_meV_per_atom": 61}, "notes_on_the_results": {"notes": ["By their coarse meshes of k-points, the list's energies can be several meV off.", "The magnetic order is undecided, since the lowest states are too close to rank with confidence. One of them has a net moment of 0.6 μB per formula unit, and the values are for another. Spins are opposed in all of the La2–La4 pairs at 3.82 Å and in all of the La1–La3 pairs at 3.85 Å.", "This is the lowest state found from 12 collinear starts. The list's distances and energies, per La, are from rougher runs with fewer k-points, on the structure relaxed from parallel spins. With the full k-points, and relaxed only where that promised a gain, this state lies 6.7 meV per La below parallel spins. Relaxing this order promised next to no gain, so its structure is the one to which the parallel start relaxed. The order that is lowest in the list ends 0.8 meV per La above this one. The list leaves out further states, from −5.1 up."]}}